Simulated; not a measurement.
{"material": "amorphous SiO₂/largely crystalline HfO₂ with an oxide layer of 50% Sr and 50% Ta", "family": "dipole layers between amorphous silica and largely crystalline hafnia", "design": {"dopant": "Ta", "codopant": "Sr", "share": 50}, "added_cations_1e14_per_cm2": {"Sr": 3.63, "Ta": 3.63}, "method": "Learned potentials made this structure. NEP89 quenched the two films, and PET-MAD relaxed them, and then, with every mass set to 25 u, melted the middle of the stack at 5000 K, held it at 3200 K for 4.5 ps, cooled it to 1400 K in 9 ps and then to 100 K, and relaxed it. r²SCAN at 500 eV (PAW, Γ point, dipole correction) then relaxed it for up to 12 steps, towards 0.12 eV/Å. Atoms tagged 0 stayed where the potentials put them, and those tagged 2 moved as one body. The undoped stacks' and crystalline oxides' values were calculated beforehand in the DFT code, with the same PAW files. A threshold shift is the vacuum step of a blank, which is the same stack with a layer of HfO₂, less this stack's.", "check_against_measurements": "This method missed its check: for six elements, differences between mean shifts were 0.32 V off, where 0.25 was allowed and predicting no change gives 0.44. That supports a large change's direction, and not its size. The other quantities are unchecked. Measured with Sr alone, in other stacks: the most negative of five caps of unknown dose (Kirsch et al., Applied Physics Letters, 2008), whose shifts were 0.25 to 0.6 V in size (Sivasubramani et al., VLSI Symposium 2007).", "limits": "There is no silicon channel, gate metal or fixed charge, and the layer was put at the interface by hand. The potentials have no explicit long-range electrostatics. PET-MAD's energies favour large dipoles more than r²SCAN's do, so it probably exaggerates differences between layers. The slab's free faces can set its gap. The melt's height is fixed by an assumed volume for each oxide, which the added thickness mostly repeats.", "note": "This is one small glass. Its step scatters from glass to glass by 0.6 to 1.2 V, depending on the layer, so only the mean of many is a prediction. A state's shares are as the DFT code divides it among the atoms, and another division would give other shares.", "zero_of_the_shifts": "The blank only adds HfO₂ to HfO₂, which should shift nothing, yet its vacuum step lies 0.26 ± 0.05 V from that of the stack with no layer, for an unknown cause. So the zero of these shifts is unsure by about that much, and those from the blank were mostly more negative than the measured ones.", "threshold_shift_of_all_cells_V": {"mean": -0.627, "standard_error": 0.074, "cells": 128, "mean_from_the_stack_with_no_layer": -0.362}, "r2SCAN": {"vacuum_step_hafnia_less_silica_eV": 1.044, "slab_gap_eV": 2.868, "highest_filled_state_shares": {"O": 0.95, "Si": 0.0, "Hf": 0.05, "Sr": 0.0, "Ta": 0.0}, "lowest_empty_state_shares": {"O": 0.62, "Si": 0.36, "Hf": 0.0, "Sr": 0.02, "Ta": 0.0}, "threshold_shift_V": -2.604, "largest_force_left_eV_per_angstrom": 0.631, "dopants": {"Sr": {"effective_coordination_number": 5.78, "oxygen_bond_angstrom": 2.544, "share_of_its_oxygens_on_Si": 0.52, "share_of_its_oxygens_on_Hf": 0.38}, "Ta": {"effective_coordination_number": 4.58, "oxygen_bond_angstrom": 1.916, "share_of_its_oxygens_on_Si": 0.18, "share_of_its_oxygens_on_Hf": 0.53}}, "Si_O_Si_bridges": 45, "oxygens_on_one_Si": 7, "O_O_bonds": 0}, "structure_from_the_learned_potentials": {"cell_angstrom": [10.5, 10.5, 29.0], "elements": "O O Si O O O O Si Si O O Si O O O Si O O Si Si Si O O Si O O O Si O O Si Si O O O O O Si Si O O O Si Si O O Si O O Si O O O O O O O O O Si O Si Si O O O O Si Si O O Si O Hf O Hf O Hf Hf O O Hf Hf O O O O Hf O O O O O O O Hf O Hf O Hf O Hf O O Hf O O Hf O O O Hf O Hf O O O O O Hf O O O Hf O O O O Hf Hf O Hf Hf Hf O O O Hf O O O O O Hf Sr O O Ta O O O Sr O Ta O O O Ta O Sr Sr Ta O O O O", "tags": "0111010001010011100100100000110011000100101011101110101000011010111101111122111211212222112221121111121221112222222211111211121212211212222112221111111111111111111111", "positions_angstrom": [[2.293, 9.936, 6.994], [7.926, 0.78, 9.743], [8.883, 10.126, 12.295], [3.734, 8.179, 11.171], [10.026, 10.475, 7.2], [2.046, 9.921, 12.488], [7.614, 9.796, 5.891], [3.198, 8.731, 6.4], [0.568, 2.601, 8.467], [7.293, 0.223, 12.41], [9.346, 1.275, 5.103], [5.806, 0.694, 11.961], [1.461, 1.271, 8.475], [9.196, 4.045, 5.234], [3.687, 2.39, 9.974], [7.131, 6.649, 9.344], [9.287, 8.888, 11.229], [6.15, 9.936, 8.046], [1.002, 10.329, 7.894], [7.915, 4.654, 11.632], [3.392, 6.002, 7.276], [3.493, 7.612, 7.553], [9.085, 5.301, 12.543], [0.441, 7.893, 5.6], [5.853, 1.203, 6.085], [0.282, 7.858, 7.241], [1.754, 5.787, 7.343], [6.083, 5.442, 6.542], [8.335, 7.803, 9.074], [5.511, 0.106, 10.436], [0.398, 6.431, 8.052], [9.341, 2.633, 6.023], [7.8, 5.415, 10.176], [3.415, 4.464, 10.961], [2.081, 8.043, 5.328], [0.166, 2.857, 6.925], [4.703, 9.292, 5.918], [3.145, 3.851, 9.456], [6.062, 10.117, 6.43], [10.09, 9.16, 5.018], [6.589, 4.755, 12.551], [6.029, 2.026, 8.545], [5.107, 7.549, 11.657], [9.2, 10.286, 5.794], [0.49, 9.462, 9.254], [1.563, 3.75, 9.035], [3.956, 3.016, 11.712], [9.614, 5.577, 7.456], [4.171, 3.85, 13.237], [5.279, 5.034, 13.453], [9.842, 2.489, 9.458], [6.267, 6.156, 7.985], [7.101, 8.552, 15.338], [4.55, 5.86, 6.075], [5.462, 2.258, 11.841], [10.116, 6.56, 5.088], [7.469, 5.895, 5.768], [5.995, 3.833, 6.546], [8.076, 2.392, 7.003], [6.428, 0.584, 9.18], [4.59, 0.056, 12.888], [9.087, 5.544, 5.879], [8.872, 1.858, 10.562], [3.85, 4.76, 8.246], [2.831, 1.943, 12.364], [2.738, 0.731, 14.724], [6.023, 7.223, 10.36], [2.958, 0.507, 13.179], [6.465, 2.39, 7.028], [9.636, 0.926, 11.646], [0.203, 6.927, 9.598], [9.769, 8.329, 9.773], [0.593, 8.924, 16.413], [1.306, 1.094, 20.029], [4.628, 0.567, 21.972], [8.12, 1.829, 23.551], [1.626, 7.524, 18.977], [0.983, 5.793, 19.711], [4.998, 5.943, 19.882], [6.366, 2.98, 23.98], [7.986, 4.133, 15.431], [6.48, 1.045, 16.825], [9.866, 4.415, 22.449], [5.534, 0.322, 15.252], [4.627, 5.817, 21.967], [9.873, 0.539, 23.925], [1.116, 0.572, 21.968], [4.622, 7.077, 23.548], [8.208, 1.214, 15.915], [2.76, 2.325, 19.776], [9.875, 8.23, 23.978], [8.123, 8.545, 22.165], [4.624, 8.544, 22.16], [5.81, 2.883, 17.019], [9.736, 6.92, 19.078], [4.62, 1.829, 23.551], [3.413, 9.755, 17.514], [8.07, 5.857, 19.351], [8.081, 3.978, 18.205], [4.424, 9.512, 19.269], [0.45, 1.533, 15.879], [1.117, 1.83, 23.55], [9.864, 3.073, 13.799], [1.117, 3.296, 22.158], [1.119, 7.08, 23.545], [8.735, 9.113, 17.632], [1.157, 5.533, 13.885], [7.791, 9.917, 19.315], [6.376, 0.539, 23.923], [4.62, 3.291, 22.156], [2.869, 5.787, 23.91], [9.872, 9.667, 22.452], [8.115, 5.823, 21.968], [2.868, 4.41, 22.446], [8.117, 3.296, 22.16], [1.111, 5.82, 21.965], [7.13, 6.158, 17.5], [2.782, 9.991, 20.334], [4.253, 7.604, 19.1], [0.134, 8.762, 18.491], [7.626, 1.316, 18.841], [2.87, 8.227, 23.976], [9.69, 4.629, 20.289], [2.079, 0.452, 16.638], [6.661, 7.035, 19.986], [6.37, 5.787, 23.924], [4.626, 6.347, 12.716], [6.37, 8.229, 23.982], [9.144, 8.788, 15.578], [6.375, 9.662, 22.454], [8.128, 0.572, 21.969], [3.119, 3.688, 18.422], [8.348, 2.896, 19.862], [6.368, 4.414, 22.451], [10.08, 2.06, 20.011], [9.867, 2.981, 23.978], [2.87, 0.538, 23.918], [8.121, 7.077, 23.552], [2.869, 2.979, 23.976], [2.955, 4.978, 20.255], [9.714, 9.629, 20.148], [1.122, 8.547, 22.154], [9.866, 5.788, 23.92], [2.873, 9.663, 22.451], [2.167, 3.284, 14.742], [5.513, 5.185, 15.063], [10.446, 4.262, 15.945], [9.501, 2.603, 15.525], [6.186, 9.682, 20.405], [4.042, 8.216, 14.893], [6.07, 9.98, 17.982], [2.96, 10.269, 10.288], [1.594, 4.863, 18.059], [9.91, 5.235, 14.319], [4.656, 4.998, 18.071], [9.44, 6.913, 15.035], [6.571, 4.4, 20.307], [6.631, 4.594, 16.637], [0.928, 0.189, 18.315], [3.089, 7.249, 17.024], [2.303, 7.552, 13.016], [5.584, 9.11, 14.458], [8.119, 3.084, 11.255], [2.814, 2.304, 16.982], [9.315, 9.68, 13.766], [6.014, 8.44, 12.683]]}, "structure_after_r2SCAN": {"cell_angstrom": [10.5, 10.5, 29.0], "elements": "O O Si O O O O Si Si O O Si O O O Si O O Si Si Si O O Si O O O Si O O Si Si O O O O O Si Si O O O Si Si O O Si O O Si O O O O O O O O O Si O Si Si O O O O Si Si O O Si O Hf O Hf O Hf Hf O O Hf Hf O O O O Hf O O O O O O O Hf O Hf O Hf O Hf O O Hf O O Hf O O O Hf O Hf O O O O O Hf O O O Hf O O O O Hf Hf O Hf Hf Hf O O O Hf O O O O O Hf Sr O O Ta O O O Sr O Ta O O O Ta O Sr Sr Ta O O O O", "tags": "0111010001010011100100100000110011000100101011101110101000011010111101111122111211212222112221121111121221112222222211111211121212211212222112221111111111111111111111", "positions_angstrom": [[2.293, 9.936, 6.994], [7.963, 0.77, 9.669], [8.932, 10.164, 12.224], [3.788, 8.201, 11.106], [10.026, 10.475, 7.2], [2.101, 9.99, 12.453], [7.614, 9.796, 5.891], [3.198, 8.731, 6.4], [0.568, 2.601, 8.467], [7.364, 0.292, 12.325], [9.346, 1.275, 5.103], [5.858, 0.724, 11.92], [1.461, 1.271, 8.475], [9.196, 4.045, 5.234], [3.712, 2.385, 9.886], [7.155, 6.651, 9.31], [9.297, 8.902, 11.175], [6.15, 9.936, 8.046], [1.002, 10.329, 7.894], [7.948, 4.658, 11.52], [3.392, 6.002, 7.276], [3.493, 7.612, 7.553], [9.175, 5.422, 12.237], [0.441, 7.893, 5.6], [5.853, 1.203, 6.085], [0.282, 7.858, 7.241], [1.754, 5.787, 7.343], [6.083, 5.442, 6.542], [8.377, 7.782, 9.019], [5.552, 0.091, 10.416], [0.398, 6.431, 8.052], [9.341, 2.633, 6.023], [7.759, 5.34, 10.038], [3.454, 4.465, 10.906], [2.081, 8.043, 5.328], [0.166, 2.857, 6.925], [4.703, 9.292, 5.918], [3.147, 3.839, 9.43], [6.062, 10.117, 6.43], [10.09, 9.16, 5.018], [6.698, 4.79, 12.536], [6.029, 2.026, 8.545], [5.173, 7.607, 11.622], [9.2, 10.286, 5.794], [0.513, 9.442, 9.231], [1.561, 3.751, 9.025], [4.031, 3.04, 11.645], [9.614, 5.577, 7.456], [4.276, 3.866, 13.14], [5.359, 5.062, 13.406], [9.811, 2.535, 9.402], [6.267, 6.156, 7.985], [7.147, 8.452, 15.209], [4.55, 5.86, 6.075], [5.524, 2.282, 11.721], [10.116, 6.56, 5.088], [7.469, 5.895, 5.768], [5.995, 3.833, 6.546], [8.076, 2.392, 7.003], [6.447, 0.586, 9.169], [4.628, 0.128, 12.826], [9.087, 5.544, 5.879], [8.874, 1.863, 10.51], [3.85, 4.76, 8.246], [2.876, 1.993, 12.266], [2.859, 0.889, 14.649], [6.1, 7.274, 10.336], [3.024, 0.583, 13.124], [6.465, 2.39, 7.028], [9.705, 0.938, 11.542], [0.227, 6.921, 9.592], [9.787, 8.317, 9.749], [0.586, 8.858, 16.287], [1.327, 1.386, 19.797], [4.536, 1.014, 21.77], [8.028, 2.276, 23.349], [1.576, 7.861, 18.99], [0.947, 6.076, 19.518], [4.983, 6.368, 19.706], [6.274, 3.427, 23.778], [7.721, 3.774, 15.531], [6.615, 1.148, 16.828], [9.774, 4.862, 22.247], [5.758, 0.398, 15.132], [4.535, 6.264, 21.765], [9.781, 0.985, 23.724], [1.024, 1.019, 21.766], [4.53, 7.523, 23.346], [8.333, 1.137, 15.811], [2.74, 2.642, 19.521], [9.783, 8.677, 23.776], [8.031, 8.992, 21.963], [4.533, 8.991, 21.958], [5.616, 2.85, 17.171], [9.728, 7.084, 18.799], [4.529, 2.276, 23.349], [3.388, 10.132, 17.327], [8.094, 5.96, 19.187], [7.84, 3.952, 18.292], [4.35, 9.877, 19.073], [0.477, 1.699, 15.486], [1.025, 2.277, 23.348], [9.624, 3.238, 13.51], [1.025, 3.743, 21.957], [1.027, 7.527, 23.343], [8.705, 9.161, 17.408], [1.276, 5.556, 13.601], [7.624, 9.583, 19.146], [6.284, 0.986, 23.721], [4.528, 3.738, 21.954], [2.777, 6.234, 23.709], [9.781, 10.114, 22.25], [8.024, 6.269, 21.766], [2.776, 4.857, 22.244], [8.025, 3.742, 21.959], [1.019, 6.267, 21.763], [7.355, 6.131, 17.257], [2.69, 10.34, 20.133], [4.194, 7.979, 18.909], [0.076, 9.002, 18.343], [7.677, 1.175, 18.73], [2.778, 8.674, 23.775], [9.668, 4.89, 20.128], [2.07, 0.853, 16.517], [6.799, 7.53, 19.498], [6.278, 6.234, 23.722], [4.725, 6.381, 12.655], [6.278, 8.676, 23.78], [9.181, 8.778, 15.45], [6.284, 10.109, 22.252], [8.036, 1.019, 21.768], [3.165, 4.046, 18.228], [8.272, 2.745, 19.814], [6.276, 4.861, 22.249], [10.087, 2.322, 19.736], [9.776, 3.428, 23.776], [2.778, 0.985, 23.717], [8.03, 7.524, 23.35], [2.777, 3.426, 23.774], [2.956, 5.308, 20.029], [9.575, 9.81, 19.952], [1.03, 8.994, 21.952], [9.774, 6.235, 23.719], [2.781, 10.11, 22.25], [2.193, 3.411, 14.512], [5.504, 5.191, 15.013], [10.319, 4.35, 15.659], [9.388, 2.656, 15.247], [6.029, 10.104, 20.224], [4.071, 8.328, 14.821], [6.045, 9.977, 17.738], [3.014, 10.291, 10.269], [1.689, 5.278, 17.793], [10.02, 5.305, 14.004], [4.751, 5.319, 17.89], [9.506, 6.948, 14.716], [6.391, 4.964, 20.164], [6.485, 4.579, 16.699], [0.857, 0.445, 18.09], [2.894, 7.592, 16.91], [2.408, 7.652, 13.02], [5.663, 9.174, 14.43], [8.094, 3.072, 11.185], [2.71, 2.701, 16.766], [9.381, 9.745, 13.678], [6.058, 8.546, 12.61]]}, "run_times": ["melt and quench of 2 cells with the learned potential PET-MAD, 64 runs (166 atoms): 3,141 to 6,192 s each on 4 vCPUs (AMD EPYC).", "r²SCAN relaxation, 128 runs (166 atoms): 117 to 1,399 s each on 16 vCPUs (AMD EPYC, Intel Xeon).", "HSE06 single point, 4 runs (166 atoms): 472 to 750 s each on 16 vCPUs (AMD EPYC, Intel Xeon)."]}